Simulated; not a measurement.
{"formula": "Ag2Ga2TeSe3", "space_group": "C2", "property": "point defect", "of": {"defect": "Ag vacancy"}, "method": {"name": "DD-RSH-CAM supercell at one k-point, with the atoms held where r²SCAN+rVV10 left them after a search in PBEsol, and corrected for its size", "program": "VASP 6.6.1, with our DFT code for the band gap and the permittivities, and pydefect 0.10.1 for the correction", "known_error": "This sort of defect wasn't checked systematically, but donors' levels deeper than 0.1 eV were 0.4 eV from measured ones on average, and anion vacancies' 0.2 eV."}, "notes": ["Charges from +1 to −1 were calculated, in a supercell of 48 atoms whose images lie 11.1 Å apart. There, at one mean-value k-point, away from Γ, VASP relaxed six defect structures with PBEsol, and then, with r²SCAN+rVV10, the best at each charge that the defect held. A relaxation stops, often at its first step in the second functional, once it is predicted to gain under 4 meV more in the first or 8 meV in the second, and that gain is counted. One that runs out of steps may have up to 50 meV left. The size correction (after Kumagai and Oba) uses a static permittivity of 10.8 to 11.1 by axis.", "A shallow level's depth isn't the hybrid's own, since the model takes its mass and permittivity from the study in r²SCAN.", "The remaining notes are on the crystal's structure and ground state.", "r²SCAN+rVV10 puts Cu's and Ag's filled d levels too high, so such a compound's gap is typically 0.6 to 1.1 eV too narrow, and can close."], "caution": "Some of these results are doubtful; see the notes after them.", "values": {"host_band_gap_eV": 1.75, "stable_charges": [0, -1], "transition_levels": [{"charges": "0/-1", "above_valence_band_eV": 0.04, "below_conduction_band_eV": 1.72, "kind": "shallow acceptor"}]}, "structure": {"cell": {"a": 12.629, "b": 6.01, "c": 6.144, "beta": 117.71}, "sites": [["Ag", "4c", 0.1343, 0, 0.8754], ["Ga", "4c", 0.1276, 0.4748, 0.3867], ["Te", "2a", 0, 0.7146, 0], ["Se", "2b", 0, 0.2561, 0.5], ["Se", "4c", 0.251, 0.2306, 0.286]], "relaxed_in": "r²SCAN+rVV10", "starting_structure": "a calculated one from the Materials Project"}, "ground_state": {"method": "r²SCAN+rVV10", "program": "our DFT code", "energy_above_hull_meV_per_atom": 12, "magnetic_order": "none"}, "notes_on_the_results": {"notes": ["VASP then ran DD-RSH-CAM on two of the defect's structures and on the perfect cell, with the atoms held. Those are the states that were stable in r²SCAN or might become so, and the hybrid hasn't tested any other charge. The valence-band top is the perfect cell's highest level, moved by r²SCAN's step from its k-point to the true top, and the gap of 1.8 eV is DD-RSH-CAM's by our DFT code. These values leave out spin–orbit coupling, which narrows the ground state's gap by 0.07 eV. DD-RSH-CAM's share of exact exchange falls from 100% at short range to 12% at long range, which is the inverse of the crystal's electronic permittivity, and is half way between at 0.4 Å.", "As the Fermi level rises through the gap, the defect's charge goes from 0 to −1. (0/−1) is shallow: no deeper state of its hole was found, and a hydrogen-like model with a calculated band mass of 0.33 free-electron masses binds it by roughly 0.037 eV. No positive state was found to be stable in the gap.", "Counting from the valence-band top, the study from r²SCAN+rVV10's energies, in HSE06's gap of 1.4 eV, has (0/−1) shallow, about 0.037 eV from the valence-band top by a hydrogen-like model.", "At a charge of −1, its 3 nearest Se (at first 2.64 Å away) move about 0.15 Å inwards, and its nearest Te (at first 2.76 Å away) moves about 0.3 Å inwards.", "In DD-RSH-CAM some of the charge is in a band at a charge of 0, so that state is left out.", "These further numbers aren't settled. A state at a charge of 0 isn't counted, since some of the charge is in a band. If it is counted, then by DD-RSH-CAM's own states, at 0 and −1, (0/−1) lies 0.09 eV above the valence-band top. The energy of so spread a hole depends on the cell. At its one k-point, the perfect crystal's highest filled level lies 0.25 eV below the valence-band top, and the hole gains up to 0.21 eV by exchange with itself."]}, "run_times": {"this_property": ["Our DFT code, r²SCAN DFPT permittivity and Born charges with their ground state (8 atoms, 120 k-points, 7×7×7 k-mesh for the density and further k-points of its own for the field's response): 8.1 min on 4 vCPUs (AMD EPYC).", "Our DFT code, RPA@r²SCAN dielectric matrix at one q-point with its ground state (8 atoms, 4 k-points, 861 empty bands, 150 eV screening cutoff): 16 s on 16 vCPUs (AMD EPYC).", "Our DFT code, DD-RSH-CAM single point (8 atoms, 75 k-points): 1.7 min on 16 vCPUs (AMD EPYC).", "Our DFT code, DD-RSH-CAM's screened stand-in single point with band energies (8 atoms, 75 k-points, bands at 2 k-points): 2.2 min on 16 vCPUs (AMD EPYC).", "Our DFT code, r²SCAN single point, 2 runs (8 atoms): 11 s (48 k-points) and 19 s (200 k-points) on 4 vCPUs.", "Our DFT code, r²SCAN single point with band energies, 3 runs (8 atoms): from 8 s (120 k-points, bands at 5 k-points) to 81 s (120 k-points, bands at 194 k-points) on 4 vCPUs, summing to 1.7 min.", "Our DFT code, HSE06 single point with band energies (8 atoms, 75 k-points, bands at 2 k-points): 1.7 min on 16 vCPUs (AMD EPYC).", "Our DFT code, r²SCAN DFPT Γ-point phonons, permittivity and Born charges with their ground state (8 atoms, 120 k-points, 7×7×7 k-mesh for the density and further k-points of its own for the field's response): 2.9 min on 16 vCPUs (AMD EPYC).", "pydefect, finite-size charge corrections, 6 runs: 2 to 3 s each on 4 vCPUs, summing to 13 s.", "Its runs, timed or not, include those on the perfect crystal, and the semilocal search for the defect's structures."]}}